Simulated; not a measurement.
{"formula": "Y6NiAl2", "space_group": "P-62m", "property": "plasma frequency and Fermi velocity", "method": {"name": "r²SCAN", "program": "The DFT code and BoltzTraP2 26.3.1", "known_error": "In our tests on 28 metals, its plasma frequencies missed the measured ones by 13% in the median and were mostly too high, most of all in the magnets Fe and FeSn, at 1.7 and 2.6 times the measured."}, "notes": ["BoltzTraP2 interpolated the bands from 100 irreducible k-points. The sums over the Fermi surface are at 300 K, without spin–orbit coupling. The plasma frequency is Drude's, unscreened. All electrons are taken to have one mean free path λ, which isn't calculated. Correlations that make electrons heavier are left out.", "These are the figures of the magnetic order that is given, and can change much with that order.", "The remaining notes are on the crystal's structure and ground state.", "r²SCAN can give a metal moments that are too large, or that the real one lacks, and can choose the wrong order."], "structure": {"cell": {"a": 8.575, "c": 3.758}, "sites": [["Y", "3f", 0.4061, 0, 0], ["Y", "3g", 0.758, 0, 0.5], ["Ni", "1a", 0, 0, 0], ["Al", "2d", "1/3", "2/3", 0.5]], "relaxed_in": "r²SCAN", "starting_structure": "a calculated one from the Alexandria database"}, "values": {"plasma_frequency_eV": 2.59, "rms_fermi_velocity_1e5_m_per_s": 3.13, "resistivity_times_mean_free_path_1e-16_ohm_m2": 26.2, "lowest_plasma_frequency_eV": 1.46, "highest_plasma_frequency_eV": 3.99, "resistivity_times_mean_free_path_along_best_axis_1e-16_ohm_m2": 11.9, "resistivity_times_mean_free_path_along_worst_axis_1e-16_ohm_m2": 65.8, "spin_polarisation_of_current_percent": 9}, "ground_state": {"method": "r²SCAN", "program": "dft", "energy_above_hull_meV_per_atom": 31, "magnetic_order": "ferromagnetic"}, "notes_on_the_results": {"notes": ["The plasma frequency is 1.46 eV in the ab plane and 3.99 along c, with a root mean square of 2.59.", "The resistivity times λ is 65.8 × 10⁻¹⁶ Ω m² in the ab plane and 11.9 along c, with a harmonic mean of 26.2.", "The mean plasma frequency is 1.91 eV for the majority spin and 1.75 eV for the minority spin, which add in squares. In these sums the two spins have 0.55 and 0.15 states per eV and atom, with root-mean-square velocities of 2.61 and 4.51 × 10⁵ m/s. With one relaxation time, the current's spin polarisation is 9%, in favour of the majority spin."]}, "run_times": {"this_property": ["r²SCAN single point with band energies, 3 runs (9 atoms, 468 k-points, spin-polarised): from 17 s (bands at 49 k-points) to 44 s (bands at 320 k-points) on 16 vCPUs (AMD EPYC), summing to 89 s.", "BoltzTraP2, band interpolation and Boltzmann transport, 2 runs (9 atoms, 15 bands): 4 s (49 irreducible k-points) and 4 s (100 irreducible k-points) on 4 vCPUs (Intel Xeon).", "Together these used 24 vCPU-minutes."]}}